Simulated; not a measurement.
{"series": "Guests making the same hops into vacancies of amorphous W₃₆Si₁₄N₅₀, in which only the guest changes", "guest": "Sb", "host": "amorphous W₃₆Si₁₄N₅₀", "what": "One Sb atom on a site of W, hopping into a vacancy of that site's element beside it. A real glass needn't diffuse by vacancies, which can close up, above all when it's warm.", "method": "Plane-wave PAW DFT in our DFT code, in neutral cells at the host's own lattice, with a Gaussian smearing of 0.1 eV and no vibrational terms. r²SCAN relaxed the atoms to about 0.025 eV/Å, and ran climbing-image elastic bands to 0.06, at the one k-point (¼, ¼, ¼) and without the program's default test that a top has only one unstable direction. Its energies are single points with a search for lower electronic states, on a shifted 2×2×2 mesh, with a smooth cutoff centred on 510 eV, and are extrapolated to no smearing. PBEsol and RPBE have the same structures, scaled to the host's volume in that functional, with no relaxation or search of their own, so a very low barrier can come out negative. They start from r²SCAN's state, or for a foreign guest from V to Ni afresh, with a moment on it.", "search": "The learned potential PET-MAD-S 1.6 tried 24 random vacancies, each with up to three of its nearest like atoms. 24 stayed open at both ends of a hop with a barrier, and each took its easiest such hop. r²SCAN ran 12 of them for the host's own atom, and these are among those that it confirmed. So they aren't a fair sample of all its sites, and probably favour that atom over a guest. A guest starts from that atom's band. The potential also relaxed three bowed paths for it, and r²SCAN ran the lowest that went another way, if that was about as low. Other neighbours' hops, and the vacancy's way back round the guest, weren't tried.", "definitions": "The substitution energy is that of exchanging a host atom for the guest, with both elements as reservoirs. It and the binding count from any lower state to which the host relaxed once its atom was put back (host_settled_by_eV). A vacancy's formation energy is against its own element too. The binding is positive where the guest makes the vacancy cheaper to form. The barrier is the path's top over its start. The activation over the host's own atom is the guest's barrier, less that atom's on the same hop and less the binding. An element's reference is its crystal, relaxed in each functional: rhombohedral Sb; body-centred cubic W. A rate is (kT/h) exp(−barrier/kT), with that prefactor assumed, for a guest that is already at the start. It ignores the hop back, and so is no rate of diffusion. Neighbours lie within 0.45 Å of the sum of the two covalent radii. Charges and volumes are Bader's, and are null where the program warned of unstable basins at or beside the guest, and for Be, whose charges proved erratic. Moments are Hirshfeld's, and in a host that is otherwise no magnet a small one on the cell alone may be an artefact. atoms_near lists those within 3.6 Å of the guest, by their x, y and z from it in Å. band is at the one k-point, and gives each image's distance of the guest from its start in Å, and its energy in eV. Of the other bands, an unfinished one was usually stopped as too high, so its top is no saddle, and one to no well ends under 0.05 eV below its top. band's_warnings are the program's own codes. estimated_change_at_a_relaxed_volume_eV comes from the pressures and the bulk modulus, and isn't included in any value.", "lab_check": "This sort of host hasn't been checked. In metallic glasses, changes between guests in the main method's mean activation over the host's own atom missed those in measured activation energies of diffusion by 105% of their size.", "known_errors": "Sites differ, and one guest's barriers in one host scatter by a median 60% of their mean. A missed path leaves a barrier too high. Twice as many bowed paths from another seed moved 48 barriers by a mean of 0.000 eV (0.0% of their mean size). Going from the one k-point to the mesh moved 1309 barriers of voids and vacancies by a mean of 0.05 eV (5% of their mean size), and a 3×3×3 mesh then moved 16 voids' barriers by a mean of 0.02 eV (1% of their mean size). VASP's r²SCAN, on the same structures, differed from 23 barriers by a mean of 0.005 eV (0.5% of their mean size). The test of a top's order left 13 voids' barriers unchanged, 12 of them in metallic glasses. Three more, in trial cells of nitrides, gave no comparison, as the repeat found a lower start. No larger cell was tried.", "the_host": {"cells": "3 periodic cells with no surface, chosen from four or five for a low energy and no strong Bragg peak, though so small a cell can be partly ordered or demixed. Learned potentials quenched them from the melt (NEP89, under 1 GPa, at about 100 K/ps; PET-MAD-S 1.6 at about 200 K/ps), with springs to keep hot anions from pairing. The learned PET-MAD-S 1.6 annealed each briefly and kept whichever of 410 or more local disturbances, swaps of unlike atoms among them, lowered it, and r²SCAN relaxed it to about zero stress. Such a glass can still settle further, and a deposited film can be more porous, less pure or crystalline.", "atoms_in_a_cell": {"N": 56, "Si": 16, "W": 40}, "in_r²SCAN_without_spin": {"density_g_cm3": 10.64, "one_cell's_rough_bulk_modulus_GPa": 210, "states_at_the_Fermi_level_per_eV_and_atom": 0.23}}, "over_the_hops": {"on_W_sites": {"substitution_energy_eV": {"count": 4, "mean": {"r²SCAN": 2.29, "PBEsol": 2.07, "RPBE": 2.13}, "r²SCAN's_range": [1.65, 2.76], "r²SCAN's_standard_error": 0.23, "methods'_agreement_beyond_0.05_eV": {"on_each_member's_sign": {"agree": 4, "disagree": 0}, "on_each_pair's_order": {"agree": 5, "disagree": 0, "too_close_to_tell": 1}}}, "barrier_eV": {"count": 3, "mean": {"r²SCAN": 1.23, "PBEsol": 1.4, "RPBE": 1.14}, "r²SCAN's_range": [0.5, 1.86], "r²SCAN's_standard_error": 0.4, "methods'_agreement_beyond_0.05_eV": {"on_each_member's_sign": {"agree": 3, "disagree": 0}, "on_each_pair's_order": {"agree": 3, "disagree": 0}}}, "activation_over_the_host's_own_atom_eV": {"count": 1, "mean": {"r²SCAN": -0.55, "PBEsol": -0.51, "RPBE": -0.42}, "methods'_agreement_beyond_0.05_eV": {"on_each_member's_sign": {"agree": 1, "disagree": 0}}}}}, "hops": [{"hop": 1, "cell": 1, "between_sites_of": "W", "no_barrier": "From both sites the guest relaxed to within 1 Å of one place, so it makes no hop between them.", "no_binding": "The guest's places with and without the vacancy are 1.3 Å apart, so the difference between two sites might count as binding.", "substitution_energy_eV": {"r²SCAN": 1.65, "PBEsol": 1.44, "RPBE": 1.45}, "in_r²SCAN": {"with_no_vacancy": {"distance_from_the_site_Å": 0.6, "neighbours": {"N": {"count": 1, "shortest_Å": 2.24, "mean_Å": 2.24}, "Si": {"count": 1, "shortest_Å": 2.69, "mean_Å": 2.69}, "W": {"count": 5, "shortest_Å": 2.73, "mean_Å": 2.98}}, "charge_e": 0.51, "volume_Å³": 20.7, "moment_μB": 0.0}, "at_the_start": {"neighbours": {"Si": {"count": 2, "shortest_Å": 2.6, "mean_Å": 2.7}, "W": {"count": 4, "shortest_Å": 2.86, "mean_Å": 3.11}}, "charge_e": 0.28, "volume_Å³": 23.9, "moment_μB": 0.0, "atoms_near": "Si 0.70 1.49 2.00; N 1.27 1.58 -1.90; Si 0.84 -1.16 -2.42; N -0.79 -2.68 0.53; W -2.41 -1.44 0.51; Si 2.62 0.94 -1.04; W 2.46 -1.57 -0.57; N 0.85 2.72 0.95; W -2.05 0.79 2.43; N -2.06 2.30 1.10; N -2.20 -1.89 -1.63; N -3.33 0.17 -0.13; W -1.42 -0.18 -3.02; N 2.69 -1.62 1.39; N -2.32 1.68 -1.91; W 0.69 -3.33 -0.69; N 1.88 0.70 2.96; N -2.29 -1.19 2.51"}}}, {"hop": 2, "cell": 1, "between_sites_of": "W", "barrier_eV": {"r²SCAN": 1.86, "PBEsol": 1.88, "RPBE": 1.64}, "end_over_start_eV": {"r²SCAN": 1.48, "PBEsol": 1.71, "RPBE": 1.22}, "substitution_energy_eV": {"r²SCAN": 2.37, "PBEsol": 2.21, "RPBE": 2.18}, "activation_over_the_host's_own_atom_eV": {"r²SCAN": -0.55, "PBEsol": -0.51, "RPBE": -0.42}, "log10_of_the_hop's_rate_per_s": {"100 °C": {"r²SCAN": -12.2, "PBEsol": -12.5, "RPBE": -9.3, "spread": 3.2}, "400 °C": {"r²SCAN": -0.8, "PBEsol": -0.9, "RPBE": 0.9, "spread": 1.8}}, "in_r²SCAN": {"with_no_vacancy": {"distance_from_the_site_Å": 0.2, "neighbours": {"N": {"count": 4, "shortest_Å": 2.17, "mean_Å": 2.27}, "W": {"count": 5, "shortest_Å": 2.89, "mean_Å": 3.11}}, "charge_e": 1.23, "volume_Å³": 16.8, "moment_μB": 0.0}, "at_the_start": {"neighbours": {"N": {"count": 4, "shortest_Å": 2.09, "mean_Å": 2.32}, "W": {"count": 4, "shortest_Å": 2.82, "mean_Å": 3.09}}, "charge_e": 1.19, "volume_Å³": 17.3, "moment_μB": 0.0, "atoms_near": "N -2.03 0.45 -0.23; N 0.27 1.62 -1.51; N 2.01 1.15 0.74; N -0.05 -2.54 -0.18; W -0.06 -1.94 -2.04; W 0.37 -0.38 2.79; N -1.62 0.12 2.43; N 1.78 -1.54 1.80; N -1.35 -0.50 -2.63; Si 2.97 0.66 -0.65; W -1.45 1.54 -2.53; W 1.69 0.73 -2.87; Si 2.92 -0.12 1.83; W -2.95 -0.96 -1.53; Si 1.73 2.83 1.08; W 0.30 -3.15 1.49; W -3.15 0.96 1.30"}, "at_the_top": {"neighbours": {"N": {"count": 3, "shortest_Å": 2.07, "mean_Å": 2.15}, "W": {"count": 5, "shortest_Å": 2.85, "mean_Å": 2.97}}, "charge_e": 1.33, "volume_Å³": 17.5, "moment_μB": 0.0, "atoms_near": "N -1.08 1.57 -0.82; N 1.27 -1.58 -0.79; N -1.70 -1.20 -0.71; N -0.29 1.52 2.07; W 1.65 0.60 2.24; N -0.68 -2.34 1.61; W 1.51 -2.21 1.16; W -2.00 0.08 -2.20; W 0.93 -1.09 -2.62; W -2.08 2.20 0.74; N -0.25 0.42 -3.21; N 2.98 -0.63 1.19; N 2.80 2.10 0.27; W -2.23 -2.80 0.33"}, "moving_most_across_the_top": "the guest", "at_the_end": {"neighbours": {"N": {"count": 4, "shortest_Å": 2.1, "mean_Å": 2.24}, "W": {"count": 8, "shortest_Å": 2.82, "mean_Å": 3.09}}, "charge_e": 1.35, "volume_Å³": 16.0, "moment_μB": 0.0}, "jump_Å": 2.11, "neighbours_left_behind": 4, "other_atoms_that_moved_over_1_Å": [], "band": [[0.0, 0.0], [0.2, 0.15], [0.3, 0.38], [0.4, 0.5], [0.6, 0.66], [0.8, 1.04], [1.2, 1.64], [1.6, 1.82], [1.8, 1.68], [2.0, 1.53], [2.1, 1.47]], "moved_with_spin": false, "rise_in_the_cell's_pressure_from_start_to_top_GPa": 0.9, "estimated_change_at_a_relaxed_volume_eV": {"barrier": -0.03}}}, {"hop": 3, "cell": 2, "between_sites_of": "W", "no_binding": "Beside the vacancy the guest led to an arrangement that is lower for the host's own atom too, and that gain would count as binding.", "doubts": ["Some of these results are doubtful; see the notes after them."], "barrier_eV": {"r²SCAN": 0.5, "PBEsol": 0.9, "RPBE": 0.56}, "end_over_start_eV": {"r²SCAN": -0.33, "PBEsol": -0.13, "RPBE": -0.29}, "substitution_energy_eV": {"r²SCAN": 2.36, "PBEsol": 2.1, "RPBE": 2.21}, "log10_of_the_hop's_rate_per_s": {"100 °C": {"r²SCAN": 6.2, "PBEsol": 0.7, "RPBE": 5.3, "spread": 5.5}, "400 °C": {"r²SCAN": 9.4, "PBEsol": 6.4, "RPBE": 8.9, "spread": 3.0}}, "host_settled_by_eV": {"r²SCAN": 0.35}, "in_r²SCAN": {"with_no_vacancy": {"distance_from_the_site_Å": 0.3, "neighbours": {"N": {"count": 3, "shortest_Å": 2.15, "mean_Å": 2.23}, "Si": {"count": 2, "shortest_Å": 2.64, "mean_Å": 2.74}, "W": {"count": 5, "shortest_Å": 2.8, "mean_Å": 2.96}}, "charge_e": null, "moment_μB": 0.0, "cell's_moment_μB": 0.6}, "at_the_start": {"neighbours": {"N": {"count": 3, "shortest_Å": 2.11, "mean_Å": 2.22}, "Si": {"count": 2, "shortest_Å": 2.73, "mean_Å": 2.75}, "W": {"count": 5, "shortest_Å": 2.81, "mean_Å": 3.09}}, "charge_e": null, "moment_μB": 0.0, "atoms_near": "N 1.18 -1.14 1.33; N -0.33 -1.66 -1.42; N -0.04 0.87 -2.15; Si 0.55 -0.74 -2.57; Si -1.43 2.23 0.78; W -2.58 -0.20 1.08; W 2.50 -1.43 -0.21; N 1.22 1.46 2.27; W 0.04 2.75 -1.35; Si -2.01 -1.85 -1.51; W 1.71 2.64 0.80; N -2.49 -2.09 0.17; N 2.26 -1.06 -2.23; W 2.71 0.04 2.11; N 2.07 2.48 -1.25"}, "at_the_top": {"neighbours": {"N": {"count": 2, "shortest_Å": 2.03, "mean_Å": 2.05}, "Si": {"count": 1, "shortest_Å": 2.63, "mean_Å": 2.63}, "W": {"count": 6, "shortest_Å": 2.55, "mean_Å": 3.17}}, "charge_e": 0.87, "volume_Å³": 21.3, "moment_μB": 0.0, "atoms_near": "N 1.44 1.13 0.88; N 1.60 -1.21 -0.54; W -2.44 -0.62 -0.45; Si -0.91 2.32 -0.84; W 3.10 -0.20 0.51; W 1.91 2.42 -0.69; N -1.05 -1.01 2.94; W 1.74 -2.77 0.64; W 0.43 3.01 1.39; N -1.06 2.13 2.50; W -2.67 1.64 1.47; N -0.10 -1.93 -2.89; N -2.31 -2.34 -1.38"}, "moving_most_across_the_top": "the guest", "at_the_end": {"neighbours": {"N": {"count": 3, "shortest_Å": 2.11, "mean_Å": 2.2}, "W": {"count": 7, "shortest_Å": 2.75, "mean_Å": 3.11}}, "charge_e": 1.04, "volume_Å³": 18.8, "moment_μB": 0.0}, "jump_Å": 2.7, "neighbours_left_behind": 8, "other_atoms_that_moved_over_1_Å": [], "band": [[0.0, 0.0], [0.2, 0.12], [0.8, 0.42], [1.5, 0.57], [2.1, -0.17], [2.4, -0.22], [2.6, 0.11], [2.7, -0.37]], "other_bands'_tops_eV": ["0.57"], "moved_with_spin": false, "rise_in_the_cell's_pressure_from_start_to_top_GPa": 1.55, "estimated_change_at_a_relaxed_volume_eV": {"barrier": -0.17}}, "notes_on_the_results": {"doubts": ["The host settled by 0.3 eV around this guest, so its cell is no longer quite the one that other guests met."]}}, {"hop": 4, "cell": 3, "between_sites_of": "W", "no_binding": "Beside the vacancy the guest led to an arrangement that is lower for the host's own atom too, and that gain would count as binding.", "doubts": ["Some of these results are doubtful; see the notes after them."], "barrier_eV": {"r²SCAN": 1.33, "PBEsol": 1.42, "RPBE": 1.21}, "end_over_start_eV": {"r²SCAN": 1.26, "PBEsol": 1.38, "RPBE": 1.19}, "substitution_energy_eV": {"r²SCAN": 2.76, "PBEsol": 2.55, "RPBE": 2.67}, "log10_of_the_hop's_rate_per_s": {"100 °C": {"r²SCAN": -5.1, "PBEsol": -6.3, "RPBE": -3.4, "spread": 2.9}, "400 °C": {"r²SCAN": 3.2, "PBEsol": 2.5, "RPBE": 4.1, "spread": 1.6}}, "in_r²SCAN": {"with_no_vacancy": {"distance_from_the_site_Å": 0.3, "neighbours": {"N": {"count": 3, "shortest_Å": 2.02, "mean_Å": 2.11}, "W": {"count": 5, "shortest_Å": 2.73, "mean_Å": 2.92}}, "charge_e": 1.3, "volume_Å³": 15.4, "moment_μB": 0.0}, "at_the_start": {"neighbours": {"N": {"count": 3, "shortest_Å": 2.02, "mean_Å": 2.13}, "Si": {"count": 1, "shortest_Å": 2.92, "mean_Å": 2.92}, "W": {"count": 4, "shortest_Å": 2.76, "mean_Å": 3.02}}, "charge_e": 1.34, "volume_Å³": 17.3, "moment_μB": 0.0, "atoms_near": "N 1.83 -0.86 -0.13; N 0.44 2.01 0.10; N -0.02 0.22 -2.29; W -1.64 -0.14 2.21; Si -1.01 -2.72 -0.30; Si -1.03 2.85 0.15; W -1.98 0.75 -2.24; W -2.88 -1.08 -0.49; W 1.43 -2.75 0.50; N -2.15 1.96 1.22; Si 1.94 2.73 0.28; Si 3.13 -0.78 -1.28; Si 0.94 -0.86 -3.23"}, "at_the_top": {"neighbours": {"N": {"count": 4, "shortest_Å": 1.98, "mean_Å": 2.16}, "Si": {"count": 1, "shortest_Å": 2.75, "mean_Å": 2.75}, "W": {"count": 3, "shortest_Å": 2.92, "mean_Å": 3.16}}, "charge_e": 1.75, "volume_Å³": 16.2, "moment_μB": 0.0, "cell's_moment_μB": 0.5, "atoms_near": "N 0.70 -1.21 -1.40; N -0.62 1.73 -0.87; N 1.84 1.10 -0.38; N 1.00 -0.62 2.18; N -1.24 -2.43 0.00; Si 0.90 2.46 -0.82; W -2.69 -0.50 1.02; W -0.63 0.27 3.15; W 0.59 -3.16 -0.89; Si -2.13 2.45 -0.93; Si 2.04 -1.09 -2.47; N -1.74 -1.31 2.65; Si 3.43 0.44 -0.70; N -2.38 1.04 2.47"}, "moving_most_across_the_top": "N, 2.7 Å from the guest", "at_the_end": {"neighbours": {"N": {"count": 4, "shortest_Å": 1.98, "mean_Å": 2.16}, "Si": {"count": 1, "shortest_Å": 2.72, "mean_Å": 2.72}, "W": {"count": 3, "shortest_Å": 2.89, "mean_Å": 3.12}}, "charge_e": 1.77, "volume_Å³": 15.8, "moment_μB": 0.0, "cell's_moment_μB": 0.5}, "jump_Å": 1.69, "neighbours_left_behind": 4, "other_atoms_that_moved_over_1_Å": ["N 1.7"], "band": [[0.0, 0.0], [0.1, 0.25], [0.2, 0.52], [1.2, 0.71], [1.6, 0.79], [1.6, 1.33], [1.7, 1.27]], "moved_with_spin": false, "rise_in_the_cell's_pressure_from_start_to_top_GPa": 0.53, "estimated_change_at_a_relaxed_volume_eV": {"barrier": 0.0}}, "notes_on_the_results": {"doubts": ["The motion across the top is chiefly that of other atoms, so the barrier of the hopping atom's own step may differ.", "At the start, a host atom lies over 1 Å from its place in the hop of the host's own atom."]}}], "run_times": ["r²SCAN relaxations and elastic bands in our DFT code, for a hop into a vacancy, 4 runs (111 atoms): 37 to 59 s each on one H200.", "searches for lower electronic states, and single points in r²SCAN, PBEsol and RPBE, in our DFT code, 6 runs (111 to 112 atoms): 36 to 115 s each on one H200.", "a search for paths on the learned potential PET-MAD-S 1.6, 4 runs (111 atoms): 48 to 518 s each on 4 vCPUs (Intel Xeon).", "r²SCAN relaxations and elastic bands in our DFT code, for a hop into a vacancy, 4 runs (111 atoms): 26 to 62 s each on one H100.", "searches for lower electronic states, and single points in r²SCAN, PBEsol and RPBE, in our DFT code, 10 runs (111 to 112 atoms): 30 to 116 s each on one H100.", "r²SCAN relaxations in our DFT code, of a guest on the host's site, 4 runs (112 atoms): 136 to 168 s each on 8 vCPUs (AMD EPYC 9755).", "r²SCAN relaxation of an element's crystal in our DFT code, 2 runs (1 to 2 atoms): 9 to 18 s each on 8 vCPUs (AMD EPYC).", "PBEsol relaxation of an element's crystal in our DFT code, 2 runs (1 to 2 atoms): 7 to 12 s each on 8 vCPUs (AMD EPYC).", "RPBE relaxation of an element's crystal in our DFT code, 2 runs (1 to 2 atoms): 8 to 16 s each on 8 vCPUs (AMD EPYC)."]}